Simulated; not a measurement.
{"fragment": "Ti(CH3)2Cl2", "formula": "TiC2H6Cl2", "face": "γ-TiAl(110)", "about": "Part of a network of reactions for the thermal atomic layer deposition of TiAl on itself. The slab was cut from the crystal at rev-vdW-DF2's lattice (a = 2.808, c = 4.064 Å), and is 8.4 Å thick, with its lowest 57% of atoms held and Al outermost. Its indices are those of the usual four-atom cell, whose a is √2 times that one. In rev-vdW-DF2 it had the lowest surface energy, by only 1 to 3%, of 8 endings of 5 low-index faces that aren't polar, each in its smallest cell, at chemical potentials midway between those of the film's equilibria with its two neighbouring solids. In rev-vdW-DF2's tests of this slab with Cl, CO and an adatom, a finer k-mesh than the energies' moved an energy of adsorption by up to 0.02 eV (1.3%), a wider cell (where the site was the same) by 0.02 eV (1.4%), and more held layers by 0.09 eV (6.0%), where the percentages are of those energies' mean size. The film is taken to be this form of the crystal, though it may grow in another, or be amorphous. The clean slab has no moment in rev-vdW-DF2, but r²SCAN+rVV10 has a magnetic state that is 5 meV an atom lower, which isn't used.", "method": "Plane-wave PAW DFT. rev-vdW-DF2 made the structures and vibrations, from starts that learned potentials proposed, and r²SCAN+rVV10, optB88-vdW and RPBE are single points on those structures. optB88-vdW is close kin to rev-vdW-DF2, so their agreement shows little, and RPBE has no dispersion, so it binds large fragments too weakly. A star marks what is adsorbed. Each fragment is alone in its cell on a clean face, where a film that grows is crowded and rough. Energies are electronic, with no zero-point energy unless they say so. The slab is Al48Ti36, with its lowest 48 atoms held, in a cell of 1.37 nm² by 25 Å, with a dipole correction. Its k-mesh is 2×2 shifted for structures and 3×3 for energies, which are extrapolated from a Gaussian smearing of 0.2 eV. Each energy had a search for lower electronic states. rev-vdW-DF2's also tested for a magnet, and the other methods have spin only where it found one. Free molecules and solids were relaxed in rev-vdW-DF2 too, in cells and meshes of their own, and each method has one cutoff for them and the slab. Atoms count as bonded within 1.22 times the sum of their covalent radii plus 0.1 Å, and hollows of different stacking aren't told apart. Wavenumbers are with the slab held still, so by the reduced mass the stretch of a bond to one of its atoms is too low, by up to about half where that atom is much the lighter.", "search": "The learned potential PET-MAD relaxed 112 starts, which were made by docking it at random sites. It then tried 96 changes to the lowest. Another learned potential relaxed 144 more starts. DFT relaxed 2 of the proposed structures.", "known_errors": ["Against 9 binding energies of H, O and small molecules on Ru, Rh and Ir, derived from measurements, the mean absolute error was 0.33 eV (29% of the mean size) in rev-vdW-DF2, 0.49 (43%) in r²SCAN+rVV10, 0.33 (29%) in optB88-vdW and 0.29 (25%) in RPBE. In rev-vdW-DF2, all of them were too strong. RPBE's error is mostly that of NH₃ and two alkanes, which it binds too weakly or not at all. In rev-vdW-DF2, 7 differences between them of over 0.2 eV (0.61 on average) were 25% off, and 100% had the right sign. So rev-vdW-DF2 missed our pass mark (0.2 eV and 25%, with differences under 50% off and 85% right in sign). Trends between faces are barely tested. No measured case had a halogen, a precursor or a large ligand, or was on Mo or a compound.", "In all 26 whole reactions that were checked against tabulated enthalpies (of metal halides, carbonyls and RuO₄), all four methods put the way from the gaseous precursor to the film too far uphill, by a mean 1.6 to 1.9 eV a molecule (47% to 57% of the mean size). Their spread doesn't show this error, and how it's shared among the steps is unknown.", "A random 75 early fragments were searched again, about three times as hard and from another seed. In rev-vdW-DF2 that found a state over 0.1 eV lower (3% of a mean formation energy) in 6 of them, by at most 0.8 eV. The larger ones among them had had about 50 to 65 starts on PET-MAD, where later ones have 112."], "first_starts_that_became_something_else_on_PET-MAD": {"Ti(CH3)2Cl* + Cl*": 3, "Ti(CH3)Cl2* + CH3*": 1}, "formation_energy_eV": {"reaction": "Ti(solid) + 2 CH4(g) + 2 HCl(g) → Ti(CH3)2Cl2* + 2 H2(g)", "rev-vdW-DF2": -3.28, "r²SCAN+rVV10": -3.58, "optB88-vdW": -3.5, "RPBE": -1.91, "range": "1.67 eV, 54% of their mean size (0.30 eV without RPBE)", "signs": "agree"}, "in_rev-vdW-DF2": {"bonded": "Ti to 4 Al and 1 Ti; C to 1 Al (×2); Cl to 1 Al (×2)", "bonds_to_the_slab_Å": {"Ti1–Ti(s)": [2.71], "Ti1–Al(s)": [2.73, 2.73, 2.95, 2.95], "C2–Al(s)": [2.15], "C6–Al(s)": [2.15], "Cl10–Al(s)": [2.37], "Cl11–Al(s)": [2.37]}, "own_bonds_Å": {"Ti1–C2": 2.34, "Ti1–C6": 2.34, "Ti1–Cl10": 2.46, "Ti1–Cl11": 2.46}, "bader_charge_e": -1.74, "bader_charges_e": {"Ti1": 1.16, "C2": -0.7, "C6": -0.7, "Cl10": -0.77, "Cl11": -0.77}, "work_function_eV": {"clean": 4.29, "with_it": 4.31}, "d_band_centre_of_the_bonded_atoms_when_clean_eV": 1.13, "largest_move_of_a_slab_atom_Å": 0.16, "structure_Å": "Ti1 0.00 0.00 1.50; C2 1.60 -1.52 2.29; H3 1.09 -1.02 3.15; H4 2.67 -1.38 2.50; H5 1.34 -2.58 2.40; C6 1.60 1.52 2.29; H7 2.67 1.39 2.50; H8 1.10 1.02 3.15; H9 1.34 2.58 2.40; Cl10 -1.60 1.65 2.40; Cl11 -1.59 -1.65 2.40; Ti(s) -0.12 0.00 -1.21; Al(s) 1.91 -1.43 0.16; Al(s) -2.20 -1.41 0.12; Al(s) 1.91 1.42 0.16; Al(s) -2.20 1.41 0.12"}, "run_times": ["a search for a fragment's poses with the learned potential PET-MAD (95 atoms): 759 s on 16 vCPUs (AMD EPYC).", "relaxations with a learned potential, and not DFT (95 atoms): 24 s on one shared H100.", "rev-vdW-DF2 relaxation of a slab, 3 runs (84 to 95 atoms): 24 to 285 s each on 16 vCPUs (AMD EPYC, Intel Xeon).", "rev-vdW-DF2 single point on a slab, with a search for lower electronic states, 3 runs (84 to 95 atoms): 22 to 260 s each on 16 vCPUs (AMD EPYC).", "r²SCAN+rVV10 single point on a slab, with a search for lower electronic states, 2 runs (84 to 95 atoms): 85 to 134 s each on 16 vCPUs (AMD EPYC).", "optB88-vdW single point on a slab, with a search for lower electronic states, 2 runs (84 to 95 atoms): 35 to 78 s each on 16 vCPUs (AMD EPYC, Intel Xeon).", "RPBE single point on a slab, with a search for lower electronic states, 2 runs (84 to 95 atoms): 26 to 36 s each on 16 vCPUs (AMD EPYC).", "rev-vdW-DF2 force constants of an adsorbate by finite differences in the DFT code, 2 runs (95 atoms): 384 to 562 s each on 16 vCPUs (AMD EPYC)."]}